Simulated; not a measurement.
{"property": "energy of a planar fault", "host": "AlSb", "host_structure": "zinc-blende", "fault": "extrinsic stacking fault on (1 1 1)", "series": ["The extrinsic stacking fault on (1 1 1) in zinc-blende crystals", "Planar faults in zinc-blende AlSb"], "definition": "The energy is the excess over the perfect crystal, for each unit of the fault's area.", "method": "r²SCAN, with plane waves and PAW, in a periodic cell of 26 atoms with no vacuum, and one fault in its 46 Å. The stacking defines the structure, so none was searched for. The atoms and the cell relaxed along the normal, keeping the threefold symmetry. The plane waves faded out smoothly about a cutoff of 300 eV, with Gaussian smearing of 0.01 eV, and energies are taken to zero width. It was relaxed on 6×6×1 k-points, and its energy is on 11×11×1. The DFT code's search for lower electronic states ran on each final structure, and included magnetic ones. HSE06, PBEsol and LDA repeated it as single points on r²SCAN's structures, at 300, 300 and 300 eV. The structures were scaled by 0.997 for PBEsol and 0.989 for LDA, which brings the pure host to that functional's own volume. HSE06 took the coarser mesh, and its energies add r²SCAN's change from that to the finer one. TASK gave band edges alone. There is no spin–orbit coupling, and no vibration or temperature. Neighbours are listed out to 3.26 Å, or to 1.22 times the nearest one's distance if that is more.", "known_errors": "Against measured intrinsic, I2 and single Shockley faults in 20 semiconductors, the median error was 10% (6 mJ/m²) in r²SCAN, 11% in HSE06, 18% in PBEsol and 29% in LDA. r²SCAN missed by a factor of 1.7 to 4.6 in ZnO, where it was low, and in GaN, InN, BeO, ZnS and ZnSe, where it was high. Other stackings' energies weren't checked. Cells half as long again moved 14 faults' energies by 1.2 mJ/m² (0.5%) on average, and at most by 9 (2.5%).", "fault_energy_mJ_per_m2": {"r2SCAN": 27.0, "HSE06": 25.2, "PBEsol": 19.2, "LDA": 20.1}, "agreement": "The methods agree on the sign. They span 7.8, or 34% of their mean size.", "band_edges": {"about": "These are one-electron levels of the repeated cell, with no exciton. Each shift is from the perfect crystal's edge, aligned by the atoms' potentials midway between faults, and a narrowing over the gap means that the bands overlap. r²SCAN looked for the edges at the crystal's valleys and along lines of the plane's zone, and the other functionals took its best k-points, which are in the cell's first two reciprocal vectors. A share is a level's within 6 Å of a fault's middle, where 31% of the atoms lie. A level that the fault binds weakly or repels depends on the faults' spacing, and on the field that their steps of potential leave between them. A shift away from the gap comes from the repetition, and a lone fault has none. Against 12 measured falls of an exciton's energy at stacking faults, HSE06's narrowing had a median error of 23% (0.03 eV). It was within 15% for six of seven faults in 4H-SiC and 78% too large for the (4,1) fault, and 31 to 52% too small in GaN, ZnO and GaAs. Other boundaries' levels weren't checked. Cells half as long again moved five narrowings by 0.02 eV (14%) on average, and more than doubled 3C-SiC's, which is polar.", "HSE06": {"perfect_gap_eV": 1.767, "narrowing_eV": 0.026, "last_filled_level": {"shift_eV": 0.021, "share_near_a_fault": 0.57, "k_in_the_plane": [0.0, 0.0]}, "first_empty_level": {"shift_eV": -0.004, "share_near_a_fault": 0.38, "k_in_the_plane": [0.444, 0.0]}}, "r2SCAN": {"perfect_gap_eV": 1.503, "narrowing_eV": 0.027, "last_filled_level": {"shift_eV": 0.023, "share_near_a_fault": 0.55, "k_in_the_plane": [0.0, 0.0]}, "first_empty_level": {"shift_eV": -0.004, "share_near_a_fault": 0.38, "k_in_the_plane": [0.444, 0.0]}}, "TASK": {"perfect_gap_eV": 2.155, "narrowing_eV": 0.005, "last_filled_level": {"shift_eV": 0.021, "share_near_a_fault": 0.52, "k_in_the_plane": [0.0, 0.0]}, "first_empty_level": {"shift_eV": 0.016, "share_near_a_fault": 0.25, "k_in_the_plane": [0.444, 0.0]}}, "agreement_on_the_narrowing": "A method is within 0.01 of zero, so the sign is unsure. They span 0.022, or 114% of their mean size."}, "rise_in_an_electron's_potential_energy_across_the_fault_towards_the_cation_face_eV": {"r2SCAN": 0.006, "HSE06": 0.008, "PBEsol": 0.009, "LDA": 0.007}, "at_the_fault_r2SCAN": {"energy_for_each_cell_of_the_plane_meV": 27.9, "area_of_that_cell_ang2": 16.53, "on_the_coarser_mesh_mJ_per_m2": 27.6, "expansion_along_the_normal_ang": 0.03, "before_relaxing_mJ_per_m2": 28.0, "layers_by_cubic_or_hexagonal_stacking": "ccccchchccccc", "nearest_inequivalent_atoms": [{"element": "Al", "height_ang": -4.92, "stacking": "hexagonal", "neighbours_ang": "3 Sb at 2.677, 1 Sb at 2.687", "bader_charge_e": 1.83}, {"element": "Sb", "height_ang": -2.23, "stacking": "hexagonal", "neighbours_ang": "3 Al at 2.676, 1 Al at 2.687", "bader_charge_e": -1.83}, {"element": "Al", "height_ang": -1.34, "stacking": "cubic", "neighbours_ang": "4 Sb at 2.675", "bader_charge_e": 1.84}, {"element": "Sb", "height_ang": 1.33, "stacking": "cubic", "neighbours_ang": "1 Al at 2.672, 3 Al at 2.677", "bader_charge_e": -1.84}, {"element": "Al", "height_ang": 2.23, "stacking": "hexagonal", "neighbours_ang": "3 Sb at 2.677, 1 Sb at 2.687", "bader_charge_e": 1.83}, {"element": "Sb", "height_ang": 4.92, "stacking": "hexagonal", "neighbours_ang": "3 Al at 2.676, 1 Al at 2.687", "bader_charge_e": -1.83}]}, "perfect_crystal_r2SCAN": {"space_group": "F-43m (216)", "unstrained_cell_to_which_the_indices_refer": {"a_ang": 6.178, "b_ang": 6.178, "c_ang": 6.178, "alpha": 90.0, "beta": 90.0, "gamma": 90.0}, "bulk_modulus_at_fixed_shape_and_sites_GPa": 56, "unstrained_gap_eV": 1.5, "atoms": [{"element": "Sb", "neighbours_ang": "4 Al at 2.675", "bader_charge_e": -1.84}, {"element": "Al", "neighbours_ang": "4 Sb at 2.675", "bader_charge_e": 1.84}]}, "structure_r2SCAN": {"space_group": "P3m1 (156)", "cell_ang": [[4.368, 0.0, 0.0], [2.184, 3.783, 0.0], [0.0, 0.0, 46.398]], "atoms_ang": ["Al 0.000 0.000 -0.016", "Sb 0.000 0.000 2.660", "Al 4.368 2.522 3.551", "Sb 4.368 2.522 6.226", "Al 2.184 1.261 7.118", "Sb 2.184 1.261 9.793", "Al 0.000 0.000 10.684", "Sb 0.000 0.000 13.359", "Al 4.368 2.522 14.251", "Sb 4.368 2.522 16.925", "Al 2.184 1.261 17.822", "Sb 2.184 1.261 20.509", "Al 4.368 2.522 21.402", "Sb 4.368 2.522 24.075", "Al 0.000 0.000 24.972", "Sb 0.000 0.000 27.658", "Al 4.368 2.522 28.552", "Sb 4.368 2.522 31.226", "Al 2.184 1.261 32.116", "Sb 2.184 1.261 34.792", "Al 0.000 0.000 35.683", "Sb 0.000 0.000 38.358", "Al 4.368 2.522 39.249", "Sb 4.368 2.522 41.925", "Al 2.184 1.261 42.816", "Sb 2.184 1.261 45.491"]}, "run_times": ["r²SCAN relaxation of the perfect crystal, in the DFT code (2 atoms): 8 s on 8 vCPUs (AMD EPYC).", "r²SCAN relaxation of a fault, with single points of it and of the perfect crystal, in the DFT code (26 atoms): 192 s on 16 vCPUs (Intel Xeon).", "HSE06 single points on r²SCAN's structures, in the DFT code (26 atoms): 236 s on 16 vCPUs (AMD EPYC).", "PBEsol search for the perfect crystal's volume, in the DFT code (2 atoms): 4 s on 8 vCPUs (AMD EPYC).", "PBEsol single points on r²SCAN's structures, in the DFT code (26 atoms): 35 s on 16 vCPUs (AMD EPYC).", "LDA search for the perfect crystal's volume, in the DFT code (2 atoms): 4 s on 8 vCPUs (AMD EPYC).", "LDA single points on r²SCAN's structures, in the DFT code (26 atoms): 30 s on 16 vCPUs (AMD EPYC).", "TASK single points on r²SCAN's structures, in the DFT code (26 atoms): 112 s on 16 vCPUs (AMD EPYC)."]}